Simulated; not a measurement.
{"formula": "LiPoO2Br", "space_group": "P2_1/m", "property": "orbital make-up of the electronic states", "method": {"name": "r²SCAN, with Löwdin's projections of the states", "program": "our DFT code", "known_error": "In our tests on 61 crystals, our DFT code and VASP agreed within 0.05 eV on a centre and 1 point on a share nine times in ten, but another choice of orbitals often changes a share by 10 to 60% of itself, and typically moves a centre by 0.1 eV, or by 0.3 for an early metal's d and 0.7 for a metal's p."}, "notes": ["Our DFT code projects the states on free atoms' orbitals, made orthogonal by Löwdin's method, and our own script averages over energy, so counts and shares are approximate.", "A shell's centre is the mean energy of the middle 80% of its filled states, over all its element's atoms, and its marks are the means around their 10% and 90% points. Its count includes its share of the bonds, so a formally empty shell has one too.", "What a shell has below the lowest energy that is counted, as in the 2s bands of N, O and F, is left out, so its count can be short.", "Energies are from the valence-band top, and states are counted down to −12 eV. A shell may have gaps between its marks, so its centre is a mean and needn't be a level. Weight in a distant band can pull a mark far out, and the centre too.", "The shares of the highest filled and the lowest empty state are means over any states that are degenerate with them. Those within 0.3 eV can differ, since a flatter band nearby can outweigh that state.", "The rest of the states lies in shells that aren't named, such as most elements' outer s, or in no orbital, as between the atoms. Most metals' empty p shells aren't projected on, so their neighbours' counts and shares take in part of that weight.", "These states are calculated without spin–orbit coupling, which would split Br 4p and Po 6p.", "The remaining notes are on the crystal's structure and ground state.", "Nearly all the compounds of Po from which the hull is built are copies of like elements' compounds, so a missing competing phase is likelier than usual.", "Without spin–orbit coupling, the gap in r²SCAN of a compound of Pb, Bi or Po can be far wider than the real one, as it is in PbTe and Bi₂Te₃.", "With spin–orbit coupling a gap in r²SCAN is usually too narrow, so it needn't be nearer the real one than the gap without."], "values": {"filled_shells": {"Po 6p": {"electrons_per_atom": 1.8, "centre_eV": -3.93, "lower_mark_eV": -5.8, "upper_mark_eV": -1.8}, "O 2p": {"electrons_per_atom": 5.0, "centre_eV": -2.21, "lower_mark_eV": -5.0, "upper_mark_eV": -0.6}, "Br 4p": {"electrons_per_atom": 5.6, "centre_eV": -0.97, "lower_mark_eV": -2.6, "upper_mark_eV": -0.2}}, "shares_within_0.3_eV_of_the_valence_band_top_percent": {"Br 4p": 65, "O 2p": 26, "Po 6p": 1, "the rest": 8}, "shares_within_0.3_eV_of_the_conduction_band_bottom_percent": {"Po 6p": 62, "O 2p": 13, "Br 4p": 8, "the rest": 16}, "shares_of_the_highest_filled_state_percent": {"Br 4p": 51, "O 2p": 37, "Po 6p": 1, "the rest": 11}, "shares_of_the_lowest_empty_state_percent": {"Po 6p": 65, "O 2p": 12, "Br 4p": 7, "the rest": 15}}, "structure": {"cell": {"a": 6.346, "b": 4.103, "c": 7.192, "beta": 89.46}, "sites": [["Li", "2e", 0.0676, 0.25, 0.3847], ["Po", "2e", 0.19, 0.25, 0.8767], ["O", "2e", 0.0254, 0.25, 0.6485], ["O", "2e", 0.9352, 0.25, 0.0838], ["Br", "2e", 0.4725, 0.25, 0.2684]], "relaxed_in": "r²SCAN", "starting_structure": "a guess, made by putting other elements into another crystal's structure, with its cell estimated from like compounds, by learned potentials and a fit to DFT's volumes"}, "ground_state": {"method": "r²SCAN", "program": "our DFT code", "energy_above_hull_meV_per_atom": 0, "magnetic_order": "none"}, "run_times": {"this_property": ["Our DFT code, r²SCAN single point with density of states (10 atoms, 96 k-points, 1,008-point k-mesh for the density of states): 25 s on 16 vCPUs (Intel Xeon)."]}}